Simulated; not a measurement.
{"step": "Hf–O + HF → Hf–F + H–O", "site": "one of the stack's own Hf–O bonds", "place": "2.1 Å into the amorphous HfO₂ from interface 1, monolayer MoS₂ under amorphous HfO₂", "stack": "amorphous HfO₂ on monolayer MoS₂", "series": ["the reactions of one bond (at Hf63–O190, one of the stack's own Hf–O bonds) in a stack of amorphous HfO₂ on monolayer MoS₂, by the reagent"], "model": "The clean cell has 198 atoms and is 12.7 × 11.0 Å in the plane. It repeats 6 Å of monolayer MoS₂ and 13 Å of amorphous HfO₂, with no vacuum. The periodic stack alternates unstrained monolayer MoS₂ with amorphous HfO₂, whose outermost O atoms are 11 Å apart, across van der Waals gaps. One S atom has a weak bond of 2.9 Å to an exposed Hf. The oxide's faces have 2.9 hydroxyl groups per nm². The oxide was melted and quenched alone, between flat walls, on the learned potential NEP89, and then annealed on the learned potential PET-MAD, while a restraint kept the film from polarising along the normal. This one was chosen from 8 that r²SCAN+rVV10 relaxed, by their energies, gaps, built-in fields and odd coordinations. r²SCAN+rVV10 aged it by keeping whichever of 252 local disturbances lowered it without ordering the glass further, and relaxed its atoms and its period. It is one model of many possible local structures.", "method": "Plane-wave PAW DFT in our DFT code, with waves that fade out about a cutoff of 510 eV and end at 561, the one k-point (¼, ¼, ¼) and 0.01 eV of Gaussian smearing. A model of springs sketched routes for this step, with its possible partners and the sides from which they meet. PET-MAD and another learned potential followed those, and proposed 2 routes. The meta-GGA r²SCAN took a single point at each one's top, and relaxed the ends of each, with all atoms free in a fixed lattice. It ran a climbing-image nudged elastic band of five inner images on 1 of them. The screened hybrid HSE06 then relaxed that route's ends and band again. The values in the double range-separated hybrid HISS are single points on HSE06's structures. The values in the GGA RPBE are single points on r²SCAN's structures. In this stack r²SCAN has rVV10 and HSE06 has D3(BJ), and the others have no dispersion. The periodic images of each stage's fitted dipole are removed by this study's own model of layered dielectrics. In the model that corrects for periodic images, the sheet has its bulk crystal's permittivities over one layer's spacing, and a further 0.6 Å of vacuum, with smoothed edges, parts it from the insulator on each side. That width was fitted to the far atoms' potentials in 58 charged states of such stacks with glasses, and in five with h-BN. Every functional's start, top and end were solved with a search for lower electronic states. This is one step at one site of one model, and another mechanism can be lower. The energies have no vibrations, tunnelling or temperature.", "known_errors": "Against 10 measured activation energies of H₂'s reaction with dangling bonds and of the H's loss, with zero-point terms, HSE06 was 0.35 eV off on average (16% of their size). That missed our marks, but beat predicting no change between like cases. The others' mean misses were: HISS 0.36 eV (17%), r²SCAN 0.39 eV (18%). At the Si and Ge of a channel, its barriers counted from H₂ in the gas were on average 0.33 eV too low (21%), and its energies to free an H atom 0.48 eV too high (18%). Some of the measured barriers count from H₂ dissolved in the oxide, which could move that first error by 0.1 eV (6%) either way. Those are all in Si, SiGe, SiC or SiO₂, and no other material's, passivant's or step's energy was checked. In 162 cases drawn at random, a wider search from another seed found a top over 0.1 eV lower in r²SCAN for 11, by up to 1.05 eV (65% of its barrier). In 124 cases, VASP's r²SCAN barrier on the same structures differed by 0.01 eV on average (0.9%).", "notes": ["In HSE06 and r²SCAN the start reacted as it relaxed, so it was relaxed again with Hf63–F199 and O190–H200 held apart, at about a learned potential's distance. It is no minimum, and energies that count from it depend on that distance.", "In HSE06 and r²SCAN the program warned that the band's barrier is doubtful.", "In HSE06 and r²SCAN no point of the path is higher than its start, which stands for the top."], "conventions": "The reaction energy is the end's less the start's. Each is this route's own local minimum, with the reactants or the products side by side, and their lowest form can lie well under it. Atoms keep their numbers in the clean stack, but for added ones and the site's own H, which follow those, and z runs across the layers. Each near atom is given in one periodic image, so a bond may cross the cell's edge. An IAO charge is an atom's charge in our DFT code's intrinsic atomic orbitals.", "bonds_in_HSE06": {"broken": ["Hf63–O190", "Hf75–O95", "F199–H200"], "formed": ["Hf77–O160", "O190–H200"]}, "barrier_eV": {"HSE06": 0.0, "HISS": 0.0, "r²SCAN": 0.0, "RPBE": 0.0}, "reverse_barrier_eV": {"HSE06": 1.31, "HISS": 1.41, "r²SCAN": 1.31, "RPBE": 1.34}, "reaction_energy_eV": {"HSE06": -1.31, "HISS": -1.41, "r²SCAN": -1.31, "RPBE": -1.34}, "eV over the neutral site alone and HF in the gas": {"start": {"HSE06": 0.27, "HISS": 0.49, "r²SCAN": 0.12, "RPBE": 1.15}, "top": {"HSE06": 0.27, "HISS": 0.49, "r²SCAN": 0.12, "RPBE": 1.15}, "end": {"HSE06": -1.04, "HISS": -0.92, "r²SCAN": -1.19, "RPBE": -0.19}}, "agreement_of_the_functionals": {"spread_of_the_barrier": "0.00 eV, where HSE06's barrier is 0.00 eV", "all_give_the_reaction_energy_one_sign": true}, "paths": {"HSE06": {"distance_along_it_angstrom": [0.0, 0.59, 1.11, 1.66, 2.25, 2.78, 3.29], "uncorrected_energy_eV": [0.0, -0.39, -0.96, -1.16, -1.28, -1.31, -1.31], "lengths_angstrom": {"Hf63–O190": [2.3, 2.38, 2.54, 2.78, 3.03, 3.12, 3.12], "Hf63–F199": [2.23, 2.23, 2.05, 2.01, 2.0, 2.0, 2.0], "Hf75–O95": [2.39, 2.39, 2.42, 2.56, 2.81, 2.95, 2.95], "Hf77–O160": [2.99, 2.96, 2.85, 2.58, 2.36, 2.3, 2.3], "O190–H200": [1.97, 1.3, 0.99, 0.97, 0.97, 0.97, 0.97], "F199–H200": [0.95, 1.08, 1.53, 1.71, 1.74, 1.76, 1.75]}}, "r²SCAN": {"distance_along_it_angstrom": [0.0, 0.55, 1.14, 1.64, 2.29, 2.84, 3.37], "uncorrected_energy_eV": [0.0, -0.36, -0.98, -1.16, -1.29, -1.31, -1.31], "lengths_angstrom": {"Hf63–O190": [2.31, 2.39, 2.58, 2.8, 3.09, 3.14, 3.15], "Hf63–F199": [2.23, 2.23, 2.04, 2.01, 2.01, 2.01, 2.01], "Hf75–O95": [2.41, 2.41, 2.44, 2.58, 2.86, 2.96, 2.97], "Hf77–O160": [2.97, 2.94, 2.81, 2.57, 2.34, 2.3, 2.3], "O190–H200": [1.97, 1.34, 0.99, 0.98, 0.98, 0.98, 0.98], "F199–H200": [0.96, 1.08, 1.57, 1.71, 1.75, 1.76, 1.76]}}}, "hydrogen's_vibrations_in_r²SCAN": {"moving_atoms_with_all_others_held": ["H200"], "harmonic_modes_per_cm": {"start": ["279i", 710, 3255], "top": ["279i", 710, 3255], "end": [690, 1013, 3442]}, "zero_point_energy_to_add_eV": {"barrier": {"H": 0.0, "D": 0.0}, "reverse_barrier": {"H": -0.073, "D": -0.052}, "reaction_energy": {"H": 0.073, "D": 0.052}}}, "electrons_in_HSE06": {"gap of monolayer MoS₂, eV": 2.12, "start": {"iao_charges": {"F199": -0.41, "H200": 0.44, "Hf63": 1.53, "O190": -0.82}}, "top": {"iao_charges": {"F199": -0.41, "H200": 0.44, "Hf63": 1.53, "O190": -0.82}}, "end": {"iao_charges": {"F199": -0.56, "H200": 0.37, "Hf63": 1.57, "O190": -0.8}}}, "ends_in_HSE06": {"start": [{"atom": "F199", "bonds_angstrom": {"H200": 0.95, "Hf63": 2.226}, "bond_angles_degrees": [100.9]}, {"atom": "H200", "bonds_angstrom": {"F199": 0.95}}, {"atom": "Hf63", "bonds_angstrom": {"O138": 1.936, "O178": 2.047, "O98": 2.123, "O116": 2.127, "F199": 2.226, "O141": 2.288, "O190": 2.296}}, {"atom": "O190", "bonds_angstrom": {"Hf89": 2.046, "Hf69": 2.103, "Hf63": 2.296}, "bond_angles_degrees": [100.7, 107.5, 138.9]}], "end": [{"atom": "F199", "bonds_angstrom": {"Hf63": 2.002}}, {"atom": "H200", "bonds_angstrom": {"O190": 0.971}}, {"atom": "Hf63", "bonds_angstrom": {"O138": 1.928, "F199": 2.002, "O178": 2.06, "O98": 2.117, "O116": 2.229, "O141": 2.246}}, {"atom": "O190", "bonds_angstrom": {"H200": 0.971, "Hf89": 2.2, "Hf69": 2.206}, "bond_angles_degrees": [104.4, 108.3, 141.7]}]}, "near_atoms_in_HSE06_angstrom": {"start": {"H200": [0.0, 0.0, 0.0], "F199": [0.22, -0.91, 0.18], "O190": [-0.39, 0.97, 1.67], "S27": [0.34, 0.88, -1.91], "Hf63": [1.01, -0.75, 2.25], "O178": [2.02, 0.86, 1.51], "S13": [-1.24, -1.9, -1.9], "Hf89": [-2.31, 0.37, 2.06], "O98": [-0.97, -1.38, 2.7], "O162": [-2.79, -1.42, 1.0], "O138": [1.58, -2.45, 1.53], "S24": [1.95, -1.9, -1.87], "Hf69": [0.85, 2.63, 2.04], "O127": [-3.07, 1.71, 0.88], "O160": [0.23, 4.12, 0.9], "O148": [-1.84, 0.78, 4.01], "O116": [0.81, -0.69, 4.37], "O141": [3.07, -0.86, 3.23], "O166": [-1.24, 3.2, 3.0], "Hf73": [3.72, 1.24, 2.52], "O129": [0.9, 2.22, 4.03], "Hf77": [1.37, -4.34, 2.02], "Hf75": [-1.26, 4.91, 1.99], "O168": [1.5, -3.54, 3.93], "Hf58": [2.37, -1.99, 4.92], "O95": [0.72, 5.14, 3.31]}, "top, those over 0.1 Å from the start": {}, "end, those over 0.1 Å from the start": {"H200": [-0.23, 1.02, 0.71], "F199": [0.15, -0.65, 0.36], "O190": [-0.66, 1.57, 1.39], "S27": [0.45, 0.91, -1.86], "Hf63": [1.03, -0.95, 2.13], "O178": [1.79, 0.93, 1.76], "S13": [-1.13, -1.86, -1.84], "Hf89": [-2.44, 0.42, 1.98], "O98": [-1.01, -1.2, 2.64], "O162": [-2.89, -1.4, 1.01], "O138": [1.58, -2.67, 1.45], "S24": [2.04, -1.85, -1.81], "Hf69": [0.85, 2.96, 2.2], "O127": [-3.37, 1.64, 0.8], "O160": [0.27, 4.56, 1.08], "O148": [-1.91, 0.92, 3.88], "O141": [3.03, -0.99, 3.15], "O166": [-1.26, 3.44, 3.04], "Hf73": [3.62, 1.22, 2.51], "O129": [0.79, 2.25, 4.08], "Hf77": [1.27, -4.56, 1.97], "Hf75": [-1.54, 5.04, 1.93], "O168": [1.37, -3.59, 3.9], "Hf58": [2.3, -2.06, 4.88], "O95": [0.99, 4.93, 3.44]}}, "run_times": ["r²SCAN relaxation in our DFT code (198 atoms): 98 s on 16 vCPUs (AMD EPYC).", "r²SCAN single point with a search for lower states in our DFT code, 3 runs (198 to 200 atoms): 454 to 947 s each on 16 vCPUs (AMD EPYC, Intel Xeon).", "sketches of the reaction's routes from a model of springs: 3 s on 2 vCPUs (AMD EPYC).", "searches for saddles and their ends with a learned potential, and not DFT (200 atoms): 38 s on one shared H100.", "search of the reaction's routes with the learned potential PET-MAD (200 atoms): 707 s on 16 vCPUs (Intel Xeon).", "r²SCAN single point in our DFT code, 2 runs (200 atoms): 104 to 118 s each on 16 vCPUs (Intel Xeon).", "r²SCAN relaxation of a reaction's end in our DFT code, 5 runs (200 atoms): 154 to 391 s each on 16 vCPUs (AMD EPYC, Intel Xeon).", "r²SCAN elastic band in our DFT code (200 atoms): 428 s on 16 vCPUs (AMD EPYC).", "HSE06 relaxation in our DFT code (198 atoms): 648 s on 16 vCPUs (AMD EPYC).", "HSE06 single point with a search for lower states in our DFT code (198 atoms): 58 s on one H200.", "HSE06 relaxation of a reaction's end in our DFT code, 3 runs (200 atoms): 662 to 1,801 s each on 16 vCPUs (Intel Xeon, Intel Xeon 6975P-C).", "HSE06 elastic band in our DFT code (200 atoms): 1,462 s on 32 vCPUs (AMD EPYC).", "HSE06 single point with a search for lower states in our DFT code, 2 runs (200 atoms): 1,237 to 1,443 s each on 32 vCPUs (AMD EPYC).", "HISS single point with a search for lower states in our DFT code, 2 runs (200 atoms): 1,483 to 2,017 s each on 32 vCPUs (AMD EPYC).", "HISS single point with a search for lower states in our DFT code (198 atoms): 92 s on one H100.", "RPBE single point with a search for lower states in our DFT code, 3 runs (198 to 200 atoms): 147 to 249 s each on 16 vCPUs (AMD EPYC, Intel Xeon).", "r²SCAN displacements of hydrogen in our DFT code, 2 runs (200 atoms): 172 to 235 s each on 16 vCPUs (AMD EPYC)."]}